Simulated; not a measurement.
{"material": "GaN with Mg on 8.33% of the cation sites and Si on 8.33% of the cation sites, as a (0001) film at 0% biaxial strain", "series": ["GaN with 4 Mg on cation sites and 4 X on cation sites, in a cell of 48 formula units, as a film at 0% strain: the element X changes", "GaN with 4 X on cation sites and 4 Si on cation sites, in a cell of 48 formula units, as a film at 0% strain: the element X changes", "GaN with n Mg on cation sites and n Si on cation sites, in a cell of 48 formula units, as a film at 0% strain: the number n changes", "GaN with 4 Mg on cation sites and 4 Si on cation sites, in a cell of 48 formula units, as a film: the strain changes"], "method": "Plane-wave PAW DFT in our DFT code, with static nuclei, in a neutral periodic cell of 48 formula units, Ga40Mg4Si4N48. Structures were searched with the learned potential PET-MAD, which also proposed the steps, and relaxed on r²SCAN+rVV10's forces at the k-point (¼, ¼, ¼). Values in r²SCAN, PBEsol and LDA are each relaxed again in that functional, on its own lattice, and HSE06's are single points on the r²SCAN+rVV10 structures. Energies, gaps and charges are taken on four k-points that include Γ, after a search for lower electronic states, which also tries spin in the main method, and in the others if the gap is narrow. A gap is between the last filled and the first empty level there, a defect's included. The smooth cutoff is centred at 570 eV, or 510 eV in HSE06. The film is a bulk cell with no surfaces, whose plane is held at this strain from the same composition's stress-free wurtzite phase (positive is tensile). Its height is free. The cations are in one fixed quasi-random arrangement. Coordinations are Hoppe's effective ones, with their weighted bond lengths. The dopants' and vacancies' sites aren't searched again in the reversed state, so it can differ in energy. Uniform reversal is a climbing elastic band on which the columns of atoms along c are held in step. The atoms are otherwise free. A barrier is its top over the starting state. That top wasn't tested for a second unstable direction, so a lower way may lie beside it. The polarisation is half the charge that a reversal moves along c, by Berry phases. Those phases, and the images' and the reversed state's energies, are at (¼, ¼, ¼). The steepest slope is the field along c at which the band's own path would run downhill throughout. Nothing is relaxed in a field, so it only estimates the intrinsic coercive field. Real films switch by nuclei and moving walls, at lower fields. The free path holds no atoms, and its barrier depends on the cell's size. It was searched with PET-MAD, on which its way between the saddles rests. The other methods have only the saddle that is highest in the main one.", "known_errors": ["The checks against measurements give mean differences, for r²SCAN+rVV10 unless another method is named. Our marks were set beforehand. A value's is in brackets, and changes between compositions or stresses have to be within 50% of their size, with 80% going the right way.", "The polarisation, against the remanent one of AlScN, AlBN, AlYN, AlGdN, GaScN and ZnMgO films: 7% off on 15 values (mark 10%); the changes are 37% off; 6 of 6 go the right way. This met our marks.", "The steepest slope of a uniform reversal's energy against its polarisation, in stress-free cells, against alloy films' coercive fields: 4.0 times as large on 9 values (mark 50%). This missed our marks. In clamped AlScN it's 6 times. Films switch by nuclei and moving walls.", "That slope's relative changes, against those of coercive fields: the changes are 39% off; 12 of 14 go the right way. This met our marks.", "Barriers have no measured values. Other dopants weren't checked, nor the effects of vacancies.", "VASP's r²SCAN+rVV10 differs by 1% on 6 barriers (of 228 meV per formula unit on average).", "In undoped crystals, on 24 barriers (of 409 meV per formula unit on average), the differences from the RPA are 3% for r²SCAN+rVV10, 4% for r²SCAN, 8% for PBEsol, 4% for LDA and 2% for HSE06.", "The free path is searched twice, the second time harder, and the lower sound one is kept. ", "Our DFT code warns that the Berry phases' mesh is coarse, but 2×2×4 k-points changed 7 polarisations by 0.2% at most.", "Another quasi-random arrangement of the dopants changed 12 uniform barriers by 4% on average, and 19 meV per formula unit at most."], "starting_state": {"r²SCAN+rVV10": {"a_A": 3.17, "c_A": 5.159, "c_over_a": 1.628, "mean_u": 0.3772, "least_and_most_buckling_of_a_column_A": [0.56, 0.73], "volume_per_cation_site_A3": 22.44, "by_element": {"Ga": {"coordination": 3.9, "bond_A": 1.94, "bader_charge_e": 1.67}, "Mg": {"coordination": 4.0, "bond_A": 2.028, "bader_charge_e": 1.7}, "Si": {"coordination": 3.9, "bond_A": 1.784, "bader_charge_e": 3.13}, "N": {"coordination": 3.8, "bond_A": 1.924, "bader_charge_e": -1.79}}, "mean_stress_in_the_plane_GPa": 0.0}, "gap_eV": {"r²SCAN+rVV10": 2.25, "HSE06": 3.15}}, "uniform_reversal": {"by the layered hexagonal structure": {"motion": "Each buckled layer flattens, and buckles the other way.", "barrier_meV_per_formula_unit": {"r²SCAN+rVV10": 543.8, "r²SCAN": 538.9, "PBEsol": 515.7, "LDA": 537.8, "HSE06": 547.6}, "polarisation_uC_per_cm2": {"r²SCAN+rVV10": 134.9, "r²SCAN": 134.3, "PBEsol": 134.5, "LDA": 137.2}, "steepest_slope_as_a_field_there_and_back_MV_per_cm": {"r²SCAN+rVV10": [44.2, 42.8], "r²SCAN": [43.7, 42.9], "PBEsol": [42.1, 40.5], "LDA": [44.3, 42.5]}, "reversed_state's_energy_meV_per_formula_unit": {"r²SCAN+rVV10": 2.2, "r²SCAN": 2.2, "PBEsol": 2.1, "LDA": 2.1}, "r²SCAN+rVV10": {"anions'_mean_travel_against_the_cations_A": 1.268, "effective_charge_of_an_anion_over_that_travel_e": -2.98, "images": {"charge_switched_uC_per_cm2": [0.0, 4.3, 16.0, 36.6, 64.5, 97.9, 134.6, 172.2, 205.7, 232.8, 253.4, 265.2, 269.8], "energy_meV_per_formula_unit": [0.0, 10.7, 57.8, 172.4, 339.9, 486.9, 544.4, 485.9, 342.2, 185.7, 70.8, 17.0, 2.2], "largest_force_left_eV_per_A": 0.03}}, "top": {"r²SCAN+rVV10": {"a_A": 3.17, "c_A": 4.954, "c_over_a": 1.563, "mean_u": 0.501, "least_and_most_buckling_of_a_column_A": [-0.01, 0.01], "volume_per_cation_site_A3": 21.55, "by_element": {"Ga": {"coordination": 3.2, "bond_A": 1.854, "bader_charge_e": 1.7}, "Mg": {"coordination": 3.4, "bond_A": 1.952, "bader_charge_e": 1.7}, "Si": {"coordination": 3.4, "bond_A": 1.732, "bader_charge_e": 3.14}, "N": {"coordination": 3.2, "bond_A": 1.845, "bader_charge_e": -1.82}}, "mean_stress_in_the_plane_GPa": -19.4}, "gap_eV": {"r²SCAN+rVV10": 2.24, "HSE06": 3.08}}}}, "lowest_free_path_found": {"search": "PET-MAD relaxed 10 paths, towards 1 reversed state. The one that was kept, by its r²SCAN+rVV10 top, began as the route by the layered hexagonal structure, taken by single columns. It has 20 high summits in PET-MAD, of which r²SCAN+rVV10 refined 1.", "barrier_meV_per_formula_unit": {"r²SCAN+rVV10": 107.5, "r²SCAN": 101.8, "PBEsol": 101.1, "LDA": 107.8, "HSE06": 99.5}, "r²SCAN+rVV10": {"barrier_eV_per_cell": 5.16, "barrier_over_the_lowest_uniform_one": 0.2, "columns_at_the_top": {"under a fifth of the way": 13, "on their way": 1, "over four fifths of the way": 10}}, "top": {"r²SCAN+rVV10": {"a_A": 3.17, "c_A": 5.25, "c_over_a": 1.656, "mean_u": 0.4829, "least_and_most_buckling_of_a_column_A": [-0.74, 0.75], "volume_per_cation_site_A3": 22.84, "by_element": {"Ga": {"coordination": 3.9, "bond_A": 1.932, "bader_charge_e": 1.67}, "Mg": {"coordination": 3.9, "bond_A": 2.021, "bader_charge_e": 1.7}, "Si": {"coordination": 4.0, "bond_A": 1.776, "bader_charge_e": 3.14}, "N": {"coordination": 3.8, "bond_A": 1.917, "bader_charge_e": -1.79}}, "mean_stress_in_the_plane_GPa": -1.8}, "gap_eV": {"r²SCAN+rVV10": 2.25, "HSE06": 3.13}}}, "changes": {"from": "GaN with Mg on 8.33% of the cation sites and Si on 8.33% of the cation sites, stress-free", "the barrier to uniform reversal by the layered hexagonal structure, in meV per formula unit": {"r²SCAN+rVV10": 103.2, "r²SCAN": 90.6, "PBEsol": 101.4, "LDA": 109.6, "HSE06": 104.1, "methods_agree_on_the_sign": "yes"}, "the barrier on the lowest free path found, in meV per formula unit": {"r²SCAN+rVV10": 1.0, "r²SCAN": 0.8, "PBEsol": 1.0, "LDA": 1.1, "HSE06": 1.8, "methods_agree_on_the_sign": "too close to tell"}, "the polarisation that reverses by the layered hexagonal structure, in μC/cm²": {"r²SCAN+rVV10": 0.0, "r²SCAN": 0.0, "PBEsol": 0.0, "LDA": 0.0, "methods_agree_on_the_sign": "too close to tell"}}, "r²SCAN+rVV10_structure_at_the_top_by_the_layered_hexagonal_structure": {"cell_A": [[9.509, 0.0, 0.0], [0.0, 10.98, 0.0], [0.0, 0.0, 9.909]], "fractional_positions": {"Ga": "0.0050 0.9997 0.9782; 0.1701 0.2454 0.9792; 0.9986 0.1687 0.2219; 0.1722 0.4217 0.2113; 0.9964 0.9992 0.4620; 0.1676 0.2572 0.4597; 0.9981 0.1663 0.7178; 0.1594 0.4086 0.7267; 0.0008 0.5002 0.9747; 0.1657 0.7541 0.9462; 0.0041 0.6663 0.2229; 0.1700 0.9112 0.2409; 0.0025 0.4994 0.4616; 0.1687 0.7431 0.4910; 0.9977 0.6653 0.7158; 0.1634 0.9212 0.6981; 0.3333 0.9984 0.9826; 0.4945 0.2516 0.9482; 0.3390 0.1685 0.2430; 0.4983 0.4237 0.2097; 0.5012 0.2567 0.4894; 0.3314 0.1605 0.6961; 0.3312 0.4992 0.9224; 0.5022 0.7486 0.9506; 0.5007 0.9092 0.2204; 0.4993 0.7445 0.4855; 0.5027 0.9207 0.7181; 0.8350 0.2559 0.9730; 0.6617 0.1725 0.1975; 0.6650 0.0006 0.4603; 0.8291 0.2465 0.4645; 0.6674 0.1635 0.7395; 0.8350 0.4162 0.7106; 0.6682 0.5021 0.9521; 0.8343 0.7456 0.9798; 0.8303 0.9167 0.1990; 0.6626 0.5002 0.4807; 0.8323 0.7547 0.4596; 0.6746 0.6715 0.7122; 0.8347 0.9180 0.7437", "Mg": "0.3373 0.9973 0.4574; 0.5033 0.4149 0.7263; 0.3331 0.6718 0.7337; 0.6626 0.0002 0.9788", "Si": "0.3368 0.6629 0.2045; 0.3319 0.5015 0.5135; 0.8308 0.4190 0.2280; 0.6639 0.6614 0.2251", "N": "0.0002 0.9971 0.2221; 0.1691 0.2544 0.2246; 0.0006 0.1696 0.4563; 0.1796 0.4276 0.4695; 0.9980 0.0027 0.7190; 0.1648 0.2451 0.7154; 0.9986 0.1681 0.9843; 0.1677 0.4153 0.9670; 0.9915 0.4930 0.2254; 0.1853 0.7400 0.2213; 0.9985 0.6666 0.4515; 0.1604 0.9088 0.4643; 0.9987 0.4993 0.7123; 0.1573 0.7543 0.7179; 0.0050 0.6657 0.9881; 0.1677 0.9159 0.9760; 0.3339 0.0006 0.2257; 0.4995 0.2595 0.2222; 0.3336 0.1739 0.4702; 0.4859 0.4278 0.4772; 0.3334 0.9948 0.7158; 0.4993 0.2420 0.7171; 0.3343 0.1645 0.9701; 0.4987 0.4213 0.9588; 0.3342 0.5129 0.2282; 0.4975 0.7289 0.2201; 0.3343 0.6526 0.4773; 0.5080 0.9051 0.4468; 0.3230 0.4964 0.7086; 0.5107 0.7527 0.7186; 0.3319 0.6637 0.9618; 0.4929 0.9076 0.9926; 0.6665 0.0041 0.2146; 0.8305 0.2635 0.2180; 0.6627 0.1681 0.4679; 0.8307 0.4164 0.4417; 0.6691 0.9989 0.7247; 0.8328 0.2525 0.7208; 0.6665 0.1769 0.9695; 0.8322 0.4227 0.9979; 0.6758 0.5032 0.2240; 0.8211 0.7439 0.2177; 0.6670 0.6643 0.4359; 0.8309 0.9182 0.4719; 0.6756 0.5064 0.7113; 0.8370 0.7514 0.7227; 0.6642 0.6642 0.0024; 0.8399 0.9120 0.9714"}}, "run_times": ["one route's r²SCAN+rVV10 relaxations and elastic bands in our DFT code, with starts and steps from PET-MAD (96 atoms): 711 s on 8 vCPUs (AMD EPYC 9755).", "a search for paths with PET-MAD, and its r²SCAN+rVV10 saddles in our DFT code, 2 runs (96 atoms): 3,039 to 7,181 s each on 16 vCPUs (AMD EPYC 9755).", "r²SCAN+rVV10 single points in our DFT code, with a search for lower electronic states and Bader charges (96 atoms): 550 s on 8 vCPUs (AMD EPYC 9755).", "the phases, bands and saddle relaxed again in r²SCAN, in our DFT code, with steps from PET-MAD (96 atoms): 873 s on 8 vCPUs (AMD EPYC 9755).", "r²SCAN single points in our DFT code, with a search for lower electronic states (96 atoms): 147 s on 8 vCPUs (AMD EPYC 9755).", "the phases, bands and saddle relaxed again in PBEsol, in our DFT code, with steps from PET-MAD (96 atoms): 456 s on 8 vCPUs (AMD EPYC 9755).", "PBEsol single points in our DFT code, with a search for lower electronic states (96 atoms): 72 s on 8 vCPUs (AMD EPYC 9755).", "the phases, bands and saddle relaxed again in LDA, in our DFT code, with steps from PET-MAD (96 atoms): 615 s on 8 vCPUs (AMD EPYC 9755).", "LDA single points in our DFT code, with a search for lower electronic states (96 atoms): 60 s on 8 vCPUs (AMD EPYC 9755).", "HSE06 single points in our DFT code, with a search for lower electronic states (96 atoms): 30 s on one H100.", "r²SCAN+rVV10 single points in our DFT code, with a search for lower electronic states and Berry phases (96 atoms): 296 s on 8 vCPUs (AMD EPYC 9755).", "r²SCAN single points in our DFT code, with a search for lower electronic states and Berry phases (96 atoms): 230 s on 8 vCPUs (AMD EPYC 9755).", "PBEsol single points in our DFT code, with a search for lower electronic states and Berry phases (96 atoms): 186 s on 8 vCPUs (AMD EPYC 9755).", "LDA single points in our DFT code, with a search for lower electronic states and Berry phases (96 atoms): 140 s on 8 vCPUs (AMD EPYC 9755)."]}